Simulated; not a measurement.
{"material": "amorphous SiO₂/largely crystalline HfO₂ with an oxide layer of 50% B and 50% Bi", "family": "dipole layers between amorphous silica and largely crystalline hafnia", "design": {"dopant": "Bi", "codopant": "B", "share": 50}, "added_cations_1e14_per_cm2": {"B": 3.63, "Bi": 3.63}, "method": "Learned potentials made this structure. NEP89 quenched the two films, and PET-MAD relaxed them, and then, with every mass set to 25 u, melted the middle of the stack at 5000 K, held it at 3200 K for 4.5 ps, cooled it to 1400 K in 9 ps and then to 100 K, and relaxed it. r²SCAN at 500 eV (PAW, Γ point, dipole correction) then relaxed it for up to 12 steps, towards 0.12 eV/Å. Atoms tagged 0 stayed where the potentials put them, and those tagged 2 moved as one body. The undoped stacks' and crystalline oxides' values were calculated beforehand in the DFT code, with the same PAW files. A threshold shift is the vacuum step of a blank, which is the same stack with a layer of HfO₂, less this stack's.", "check_against_measurements": "This method missed its check: for six elements, differences between mean shifts were 0.32 V off, where 0.25 was allowed and predicting no change gives 0.44. That supports a large change's direction, and not its size. The other quantities are unchecked. No measured shift was compared for B. No measured shift was compared for Bi.", "limits": "There is no silicon channel, gate metal or fixed charge, and the layer was put at the interface by hand. The potentials have no explicit long-range electrostatics. PET-MAD's energies favour large dipoles more than r²SCAN's do, so it probably exaggerates differences between layers. The slab's free faces can set its gap. The melt's height is fixed by an assumed volume for each oxide, which the added thickness mostly repeats.", "note": "This is one small glass. Its step scatters from glass to glass by 0.6 to 1.2 V, depending on the layer, so only the mean of many is a prediction. A state's shares are as the DFT code divides it among the atoms, and another division would give other shares.", "zero_of_the_shifts": "The blank only adds HfO₂ to HfO₂, which should shift nothing, yet its vacuum step lies 0.26 ± 0.05 V from that of the stack with no layer, for an unknown cause. So the zero of these shifts is unsure by about that much, and those from the blank were mostly more negative than the measured ones.", "threshold_shift_of_all_cells_V": {"mean": -0.601, "standard_error": 0.066, "cells": 128, "mean_from_the_stack_with_no_layer": -0.336}, "r2SCAN": {"vacuum_step_hafnia_less_silica_eV": -0.776, "slab_gap_eV": 4.029, "highest_filled_state_shares": {"Si": 0.0, "O": 0.94, "Hf": 0.04, "Bi": 0.02, "B": 0.0}, "lowest_empty_state_shares": {"Si": 0.01, "O": 0.43, "Hf": 0.09, "Bi": 0.46, "B": 0.0}, "threshold_shift_V": -0.597, "largest_force_left_eV_per_angstrom": 0.088, "dopants": {"B": {"effective_coordination_number": 3.2, "oxygen_bond_angstrom": 1.399, "share_of_its_oxygens_on_Si": 0.08, "share_of_its_oxygens_on_Hf": 0.83}, "Bi": {"effective_coordination_number": 3.4, "oxygen_bond_angstrom": 2.158, "share_of_its_oxygens_on_Si": 0.29, "share_of_its_oxygens_on_Hf": 0.71}}, "Si_O_Si_bridges": 45, "oxygens_on_one_Si": 6, "O_O_bonds": 0}, "structure_from_the_learned_potentials": {"cell_angstrom": [10.5, 10.5, 29.0], "elements": "Si Si Si O Si O Si O O O O Si Si Si Si O O Si O Si Si O O Si O Si O O Si O O Si O Si O Si Si O Si Si Si O O O O O O O O Si O O O O Si O O O O O O O O O O O O O O O O O O Hf Hf O O O O O O O O O Hf O O O O O O O O Hf O O O Hf O Hf O O Hf O Hf Hf Hf O O O Hf O O Hf Hf O O Hf O O Hf Hf O O O Hf Hf O O Hf Hf O Hf O O O O Hf Hf O O Hf O O O Bi O B O Bi Bi O O O O B Bi O B B O O O O", "tags": "10111100011101110101110110100110100001000111000001010100100100000101011121111211211122212221211122121122112222222211222211212111121121211212122111111111111111111111", "positions_angstrom": [[2.931, 6.367, 11.478], [4.583, 10.281, 6.124], [5.814, 5.907, 11.067], [0.832, 0.566, 11.193], [9.757, 8.994, 13.407], [8.41, 3.834, 10.066], [7.96, 3.932, 8.51], [3.571, 0.845, 5.366], [2.392, 4.998, 7.628], [2.238, 2.364, 12.185], [5.877, 6.797, 9.706], [8.67, 6.537, 11.907], [2.43, 1.911, 5.883], [2.369, 0.9, 11.44], [4.774, 3.097, 10.417], [3.024, 0.855, 9.927], [4.439, 0.126, 7.727], [1.975, 3.686, 11.292], [9.932, 1.533, 7.382], [9.523, 3.73, 11.232], [10.046, 10.289, 10.685], [4.498, 6.273, 11.94], [4.771, 2.489, 8.905], [2.195, 8.038, 13.86], [5.768, 4.351, 10.653], [3.667, 1.329, 8.528], [2.996, 6.502, 9.85], [2.744, 3.464, 5.455], [8.448, 7.494, 6.681], [9.222, 7.48, 13.08], [3.263, 10.451, 12.363], [3.612, 7.319, 6.411], [2.063, 5.104, 12.063], [7.721, 10.218, 5.942], [0.664, 5.128, 5.762], [2.115, 6.365, 8.459], [6.062, 6.389, 8.15], [9.276, 2.698, 12.443], [2.249, 4.91, 6.003], [8.604, 1.15, 8.236], [9.87, 1.815, 5.778], [3.265, 3.735, 10.341], [0.119, 9.005, 9.867], [8.916, 7.12, 10.424], [9.361, 3.34, 5.441], [0.924, 1.578, 5.314], [7.606, 2.42, 8.051], [9.434, 7.773, 7.959], [8.337, 8.736, 5.64], [10.057, 7.576, 9.386], [4.711, 6.505, 7.289], [5.136, 2.014, 11.55], [7.852, 10.403, 7.555], [9.322, 9.8, 12.046], [9.651, 4.77, 6.185], [9.295, 4.494, 7.757], [0.65, 6.422, 9.149], [6.132, 10.405, 5.597], [3.072, 6.178, 5.355], [9.515, 5.169, 12.035], [4.128, 8.732, 5.825], [7.008, 7.414, 7.375], [8.808, 6.131, 5.85], [6.715, 4.896, 8.139], [2.352, 7.602, 7.421], [0.834, 8.95, 13.847], [8.712, 0.802, 5.199], [2.28, 7.59, 12.284], [2.51, 1.845, 7.51], [9.057, 0.708, 9.748], [7.075, 6.264, 12.018], [0.519, 3.573, 10.58], [8.582, 1.699, 23.728], [2.99, 6.824, 19.701], [8.724, 0.201, 19.341], [5.67, 8.936, 16.587], [6.626, 7.307, 19.242], [8.551, 3.45, 21.773], [7.648, 1.302, 16.234], [6.474, 5.718, 16.676], [0.897, 8.685, 23.801], [4.182, 8.691, 20.197], [1.97, 5.116, 19.302], [4.44, 5.23, 20.161], [4.706, 5.187, 22.258], [8.585, 8.691, 23.737], [8.549, 10.438, 21.781], [0.596, 10.471, 18.684], [5.826, 3.44, 21.961], [3.336, 1.691, 23.74], [8.554, 6.949, 21.772], [6.132, 10.466, 13.992], [0.581, 6.943, 21.972], [3.349, 3.419, 19.539], [1.668, 8.294, 19.541], [2.116, 1.732, 19.51], [3.337, 8.682, 23.728], [7.295, 6.94, 23.354], [4.596, 1.735, 20.101], [9.962, 5.195, 22.259], [7.528, 2.108, 19.439], [9.82, 5.284, 20.215], [7.29, 3.445, 23.354], [3.302, 6.92, 21.78], [8.551, 6.772, 19.63], [2.417, 10.173, 19.809], [9.962, 8.69, 22.27], [3.296, 10.444, 21.783], [3.297, 3.431, 21.774], [3.335, 5.178, 23.734], [9.962, 1.692, 22.266], [0.895, 1.693, 23.796], [0.892, 5.193, 23.792], [7.293, 10.442, 23.362], [5.412, 8.772, 18.577], [8.276, 4.492, 14.892], [0.574, 3.442, 21.975], [2.046, 10.438, 23.371], [6.146, 8.688, 23.785], [0.575, 10.44, 21.988], [9.082, 3.472, 19.54], [5.803, 5.446, 18.49], [6.141, 5.191, 23.783], [8.996, 9.633, 14.651], [8.582, 5.199, 23.724], [7.234, 9.918, 15.492], [5.83, 1.684, 18.558], [3.623, 8.621, 14.338], [2.35, 3.504, 17.684], [2.045, 6.934, 23.364], [8.254, 6.237, 15.82], [3.596, 10.053, 18.168], [4.705, 1.692, 22.263], [9.407, 8.679, 19.914], [6.143, 1.698, 23.787], [9.906, 1.715, 20.229], [9.023, 6.855, 17.683], [4.713, 8.686, 22.261], [0.988, 1.886, 17.768], [5.821, 10.441, 21.977], [8.699, 9.674, 17.496], [2.046, 3.438, 23.362], [5.827, 6.937, 21.963], [4.263, 6.956, 18.114], [7.567, 4.868, 19.207], [5.342, 10.466, 12.082], [4.773, 1.118, 16.912], [3.569, 0.559, 17.13], [1.496, 5.691, 17.017], [10.019, 3.64, 14.248], [0.002, 8.623, 17.623], [5.034, 3.566, 18.316], [0.132, 3.862, 18.149], [9.33, 1.717, 17.865], [2.353, 0.911, 16.656], [8.911, 1.675, 16.534], [5.0, 7.288, 15.394], [6.635, 10.283, 19.04], [1.411, 4.612, 17.988], [1.078, 6.196, 15.806], [9.972, 2.011, 15.719], [2.023, 6.787, 14.961], [7.155, 7.703, 14.962], [10.284, 6.216, 15.425]]}, "structure_after_r2SCAN": {"cell_angstrom": [10.5, 10.5, 29.0], "elements": "Si Si Si O Si O Si O O O O Si Si Si Si O O Si O Si Si O O Si O Si O O Si O O Si O Si O Si Si O Si Si Si O O O O O O O O Si O O O O Si O O O O O O O O O O O O O O O O O O Hf Hf O O O O O O O O O Hf O O O O O O O O Hf O O O Hf O Hf O O Hf O Hf Hf Hf O O O Hf O O Hf Hf O O Hf O O Hf Hf O O O Hf Hf O O Hf Hf O Hf O O O O Hf Hf O O Hf O O O Bi O B O Bi Bi O O O O B Bi O B B O O O O", "tags": "10111100011101110101110110100110100001000111000001010100100100000101011121111211211122212221211122121122112222222211222211212111121121211212122111111111111111111111", "positions_angstrom": [[2.804, 6.407, 11.483], [4.583, 10.281, 6.124], [5.65, 5.997, 11.055], [0.76, 0.482, 11.159], [9.399, 9.089, 13.359], [8.32, 3.851, 10.085], [7.96, 3.932, 8.51], [3.571, 0.845, 5.366], [2.392, 4.998, 7.628], [2.147, 2.307, 12.148], [5.819, 6.854, 9.684], [8.506, 6.5, 11.829], [2.43, 1.911, 5.883], [2.29, 0.849, 11.4], [4.63, 3.137, 10.391], [2.978, 0.833, 9.892], [4.439, 0.126, 7.727], [1.889, 3.648, 11.29], [9.932, 1.533, 7.382], [9.403, 3.74, 11.276], [9.894, 10.3, 10.744], [4.379, 6.491, 11.954], [4.771, 2.489, 8.905], [1.729, 8.055, 13.78], [5.511, 4.459, 10.638], [3.667, 1.329, 8.528], [2.974, 6.488, 9.857], [2.744, 3.464, 5.455], [8.448, 7.494, 6.681], [8.982, 7.618, 12.835], [3.226, 10.368, 12.24], [3.612, 7.319, 6.411], [2.11, 5.049, 12.07], [7.721, 10.218, 5.942], [0.664, 5.128, 5.762], [2.115, 6.365, 8.459], [6.062, 6.389, 8.15], [9.096, 2.691, 12.452], [2.249, 4.91, 6.003], [8.604, 1.15, 8.236], [9.87, 1.815, 5.778], [3.08, 3.643, 10.217], [-0.142, 8.905, 10.06], [8.776, 6.854, 10.28], [9.361, 3.34, 5.441], [0.924, 1.578, 5.314], [7.606, 2.42, 8.051], [9.434, 7.773, 7.959], [8.337, 8.736, 5.64], [9.964, 7.494, 9.407], [4.711, 6.505, 7.289], [5.012, 2.104, 11.558], [7.852, 10.403, 7.555], [9.032, 10.046, 12.086], [9.651, 4.77, 6.185], [9.295, 4.494, 7.757], [0.649, 6.437, 9.156], [6.132, 10.405, 5.597], [3.072, 6.178, 5.355], [9.372, 5.165, 12.121], [4.128, 8.732, 5.825], [7.008, 7.414, 7.375], [8.808, 6.131, 5.85], [6.715, 4.896, 8.139], [2.352, 7.602, 7.421], [0.48, 9.082, 13.706], [8.712, 0.802, 5.199], [1.975, 7.562, 12.225], [2.51, 1.845, 7.51], [9.012, 0.74, 9.746], [6.929, 6.223, 12.001], [0.401, 3.611, 10.649], [7.605, 1.818, 23.494], [2.098, 6.927, 19.437], [7.826, 0.272, 19.143], [5.098, 8.871, 16.34], [5.748, 7.421, 18.997], [7.575, 3.569, 21.54], [6.996, 1.288, 15.802], [5.725, 5.762, 16.474], [-0.079, 8.804, 23.568], [3.255, 8.796, 19.931], [1.061, 5.194, 19.129], [3.535, 5.345, 19.923], [3.73, 5.306, 22.024], [7.609, 8.811, 23.504], [7.572, 10.558, 21.548], [-0.289, 10.558, 18.427], [4.85, 3.56, 21.728], [2.36, 1.811, 23.506], [7.578, 7.069, 21.539], [5.831, 10.239, 13.702], [-0.395, 7.063, 21.739], [2.444, 3.514, 19.323], [0.76, 8.374, 19.153], [1.223, 1.805, 19.305], [2.361, 8.802, 23.494], [6.319, 7.06, 23.121], [3.675, 1.816, 19.872], [8.985, 5.315, 22.026], [6.598, 2.24, 19.195], [8.892, 5.404, 19.992], [6.314, 3.564, 23.12], [2.326, 7.04, 21.546], [7.675, 6.942, 19.424], [1.541, 10.262, 19.538], [8.985, 8.81, 22.037], [2.32, 10.563, 21.55], [2.321, 3.551, 21.541], [2.359, 5.298, 23.5], [8.986, 1.812, 22.033], [-0.081, 1.813, 23.563], [-0.084, 5.312, 23.558], [6.317, 10.562, 23.128], [4.523, 8.858, 18.277], [7.816, 4.387, 14.904], [-0.402, 3.562, 21.742], [1.07, 10.558, 23.138], [5.17, 8.808, 23.552], [-0.401, 10.56, 21.754], [8.16, 3.589, 19.316], [4.922, 5.538, 18.267], [5.164, 5.311, 23.55], [8.639, 9.519, 14.697], [7.606, 5.319, 23.491], [6.748, 9.816, 15.357], [4.915, 1.771, 18.351], [3.058, 8.673, 14.404], [1.451, 3.593, 17.49], [1.069, 7.054, 23.131], [7.634, 6.165, 15.761], [2.735, 10.139, 17.884], [3.729, 1.812, 22.03], [8.463, 8.832, 19.805], [5.167, 1.817, 23.553], [8.977, 1.818, 19.991], [8.347, 7.0, 17.521], [3.737, 8.806, 22.028], [0.091, 1.978, 17.555], [4.845, 10.561, 21.744], [7.881, 9.72, 17.3], [1.069, 3.558, 23.129], [4.851, 7.056, 21.73], [3.405, 7.045, 17.867], [6.69, 5.003, 18.956], [5.255, 10.511, 11.779], [3.93, 1.206, 16.653], [2.71, 0.669, 16.86], [0.711, 5.802, 16.856], [9.629, 3.665, 14.286], [-0.737, 8.769, 17.216], [4.133, 3.664, 18.106], [-0.772, 3.988, 17.907], [8.418, 1.821, 17.639], [1.488, 1.046, 16.429], [8.168, 1.712, 16.28], [4.536, 7.248, 15.045], [5.752, 10.367, 18.778], [0.528, 4.713, 17.807], [0.392, 6.301, 15.62], [9.361, 1.969, 15.597], [1.39, 6.772, 14.776], [6.722, 7.626, 14.763], [9.603, 6.412, 15.227]]}, "run_times": ["melt and quench of 2 cells with the learned potential PET-MAD, 64 runs (164 atoms): 2,165 to 8,249 s each on 4 vCPUs (AMD EPYC, Intel Xeon).", "r²SCAN relaxation, 128 runs (164 atoms): 113 to 926 s each on 16 vCPUs (AMD EPYC, Intel Xeon).", "HSE06 single point, 4 runs (164 atoms): 850 to 1,168 s each on 16 vCPUs (Intel Xeon)."]}